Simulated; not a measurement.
{"formula": "Na4SnSe4", "space_group": "P-42_1c", "property": "band gap under pressure", "method": {"name": "r²SCAN+rVV10, from cells of slightly less and more volume with the shape and atoms relaxed, at 0 K", "program": "dft", "known_error": "In our tests of r²SCAN on nine mostly stiff crystals without moments, the gap's dE/d ln V was on average 1.0 eV from the measured one and its dE/dP 7 meV per GPa, though a soft crystal's error per GPa can be many times that."}, "notes": ["The slopes leave out spin–orbit coupling, which can change them.", "The remaining notes are on the crystal's structure and ground state.", "The gap in r²SCAN+rVV10 is typically 20 to 30% too narrow, by our tests."], "caution": "Some of these results are doubtful; see the notes after them.", "values": {"gap_slope_with_pressure_meV_per_GPa": 35.2, "gap_slope_with_log_volume_eV": -0.86, "least_direct_gap_slope_with_log_volume_eV": -0.86, "hydrostatic_bulk_modulus_GPa": 24.4}, "structure": {"cell": {"a": 8.089, "c": 7.264}, "sites": [["Na", "8e", 0.0917, 0.3042, 0.4713], ["Sn", "2a", 0, 0, 0], ["Se", "8e", 0.0983, 0.7565, 0.8083]], "relaxed_in": "r²SCAN+rVV10", "starting_structure": "a calculated one from the Materials Project"}, "ground_state": {"method": "r²SCAN+rVV10", "program": "dft", "energy_above_hull_meV_per_atom": 0, "band_gap_eV": 1.99, "band_gap_with_spin_orbit_eV": 1.95, "magnetic_order": "none"}, "notes_on_the_results": {"notes": ["With 2% less and more volume (steps of 0.02 in ln V), and the shape and atoms relaxed, the pressure changes by +0.51 and −0.46 GPa, which is a bulk modulus of 24.4 GPa. Each 1% of volume changes a by 0.40% and c by 0.19%.", "The r²SCAN+rVV10 gap changes by +18 meV when squeezed and by −17 meV when stretched, so dE/d ln V is −0.86 eV and dE/dP is 35.2 meV per GPa.", "The gap stays direct, so the least direct gap has nearly the same slope.", "A slope of under 1 eV in the volume is within the method's error, so even its sign is unsure."]}, "run_times": {"this_property": ["r²SCAN+rVV10 relaxation in a fixed cell, 5 runs (18 atoms, 5×5×5 k-mesh): from 18 s (1 step) to 29 s (4 steps) on 16 vCPUs (AMD EPYC), summing to 2.1 min.", "r²SCAN+rVV10 single point with band energies, 3 runs (18 atoms, 24 k-points, bands at 25 k-points): 8 to 13 s each on 16 vCPUs (AMD EPYC), summing to 34 s.", "Together these used 42 vCPU-minutes."]}}